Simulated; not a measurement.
{"formula": "Cu2ZnGeS4", "space_group": "I-42m", "property": "electronic permittivity and Born charges", "method": {"name": "HSE06 perturbation theory, with the ions held, on the structure from r²SCAN", "program": "dft", "known_error": "In our tests of HSE06 on 19 crystals without moments, the electronic permittivity was typically 2% from the measured one, and at worst 35% too low."}, "notes": ["The structure's stability wasn't tested in HSE06.", "The remaining notes are on the crystal's structure and ground state.", "r²SCAN puts Cu's and Ag's filled d levels too high, so such a compound's gap is typically 0.6 to 1.1 eV too narrow, and can close."], "caution": "Some of these results are doubtful; see the notes after them.", "structure": {"cell": {"a": 5.28, "c": 10.626}, "sites": [["Cu", "4d", 0, 0.5, 0.25], ["Zn", "2a", 0, 0, 0], ["Ge", "2b", 0, 0, 0.5], ["S", "8i", 0.2422, 0.2422, 0.373]], "relaxed_in": "r²SCAN", "starting_structure": "a calculated one from the Materials Project"}, "values": {"electronic_permittivity": null, "refractive_index": null, "principal_refractive_indices": null, "birefringence": null, "reflectance_below_the_gap": null, "electronic_polarisability_Å3_per_formula_unit": null, "electronic_permittivity_tensor": null, "born_charges_e": null}, "ground_state": {"method": "r²SCAN", "program": "dft", "energy_above_hull_meV_per_atom": 0, "magnetic_order": "none"}, "notes_on_the_results": {"notes": ["The numbers that follow are only as calculated, and are too unsure to count as results. The response to a field didn't converge with the k-points of our usual mesh, and no finer one was run.", "Electronic permittivity ε∞, with the ions held: 6.35 in the plane of a and b and 6.85 along c, with a mean of 6.52. Well below the gap and above the vibrations, the mean gives a refractive index of 2.553, and the birefringence is 0.098, with the higher index for a field along c.", "Born charges in e, as means over directions: Cu +0.70, Zn +2.13 (principal values +1.63, +2.38 and +2.38), Ge +2.93, S −1.61 (principal values −2.32, −1.47 and −1.05).", "Where the gap without exact exchange is narrow or closed, as it is here, HSE06's electronic permittivity can be far off."]}, "run_times": {"this_property": ["HSE06 single point (8 atoms, 75 k-points): 20 s on 16 vCPUs (AMD EPYC).", "HSE06 DFPT permittivity and Born charges with their ground state (8 atoms, 75 k-points): 6.0 min on 16 vCPUs (AMD EPYC).", "Together these used 1.7 vCPU-hours."]}}